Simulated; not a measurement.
{"formula": "La2ZrIrP2O2", "space_group": "P-4m2", "property": "optical response and colour of a metal", "method": {"name": "r²SCAN", "program": "dft", "known_error": "In our tests on 21 metals, its reflectance near 633 nm missed the measured one by 4 percentage points in the median, but by 19 to 28 in copper, TiN and AuAl₂, and in an earlier test by 38 in VN."}, "notes": ["The spectrum is that of independent particles, without local fields or spin–orbit coupling. The free electrons' damping isn't calculated, but taken as 0.1 eV. The transitions between bands are smeared by 0.1 eV, and their lifetimes, which would smooth peaks and dips, are left out.", "A reflectance is a flat surface's at normal incidence, and the colour is that of its mirror reflection in daylight. They and ε are means over polarisations. The film is free-standing and has that mean ε, and the sunlight is AM1.5G. The sphere is far smaller than the wavelength, and a value for a range is a mean over photon energy. The dip is the lowest clear local minimum from 390 to 750 nm, and its place is only rough.", "r²SCAN misplaces the f levels of La, so the transitions from or to them are unreliable.", "The lowest plasmon is taken as the first energy at which ε₁ rises through zero with an ε₂ under 2, or under 5 if that zero is sharp. The strongest peak of energy loss can lie far higher."], "structure": {"cell": {"a": 4.077, "c": 9.044}, "sites": [["La", "2g", 0, 0.5, 0.3651], ["Zr", "1a", 0, 0, 0], ["Ir", "1b", 0.5, 0.5, 0], ["P", "2g", 0, 0.5, 0.8327], ["O", "1c", 0.5, 0.5, 0.5], ["O", "1d", 0, 0, 0.5]], "relaxed_in": "r²SCAN", "starting_structure": "a calculated one from the Open Quantum Materials Database"}, "values": {"unscreened_plasma_energy_of_free_electrons_eV": 2.61, "least_unscreened_plasma_energy_over_polarisations_eV": 0.37, "polarisation_of_plasmon_and_onset": "across c", "lowest_plasmon_eV": 1.45, "interband_onset_eV": null, "width_of_clear_window_above_plasmon_eV": 0.0, "reflectance_percent": {"450 nm": 34, "550 nm": 26, "633 nm": 27, "650 nm": 28}, "permittivity_at_633_nm": {"ε1": 6.1, "ε2": 4.8}, "dip_in_reflectance": {"wavelength_nm": 580, "reflectance_percent": 24}, "interband_ε2": {"0.5 eV": 2.3, "0.75 eV": 3.6, "1 eV": 16, "1.25 eV": 7.5, "1.5 eV": 2.8, "2 eV": 4.2, "3 eV": 6.5, "5 eV": 7.6}, "colour_CIELAB": {"L*": 59, "a*": 0, "b*": -10, "C*": 10}, "sunlight_absorbed_by_an_opaque_piece_percent": 67, "daylight_through_a_10_nm_film_percent": 63, "width_of_hyperbolic_range_eV": 0.33, "absorption_of_a_small_sphere_in_water_um2_per_um3": {"400 to 700 nm": 8.3, "700 to 1350 nm": 7.9}, "mean_interband_ε2_from_800_to_2500_nm": 7.2}, "ground_state": {"method": "r²SCAN", "program": "dft", "energy_above_hull_meV_per_atom": 96, "magnetic_order": "none"}, "notes_on_the_results": {"notes": ["The free electrons' plasma energy is 2.61 eV (3.2 across c and 0.4 along c). The plasmon is given for light polarised across c, where the crystal conducts best. That polarisation's ε₁ first rises through zero at 0.69 eV, but with an ε₂ of 6.0 that is too damped to count as a plasmon. The lowest zero that is sharp, or has little loss, is the plasmon at 1.45 eV. By axis, the lowest plasmons are: 1.45 eV (a zero at 0.69 eV is too damped) across c and none under 8 eV (a zero at 6.95 eV is too damped) along c.", "Up to 8 eV, the mean ε₂ of the transitions between bands has 5 peaks, of which the lowest in energy and the most prominent are 17 at 1.0 eV, 11 at 3.5 eV, 8.5 at 5.2 eV and 8.8 at 6.3 eV. For light polarised across c, the ε₂ of the transitions between bands is already over 1 at 0.3 eV, the lowest energy that is looked at, so no onset is given. It is over 1 at the plasmon, so no clear window, in which it would stay under 1, opens there.", "At 633 nm, depending on the polarisation, it reflects 28% across c and 25% along c, a contrast of 2 points by the unrounded values.", "Between 0.5 and 5 eV, a small sphere of it in water absorbs with its most prominent peak at 1.39 eV, where its cross-section for each volume is 19 μm² per μm³ and ε is −2.0 + 5.0i for the polarisation that absorbs most. By 5 eV that cross-section has risen further, to 29. The sphere's plasmon needs ε₁ near −3.5 and a small ε₂.", "From 0.3 eV, the lowest energy that is looked at, to 0.63 eV the crystal is hyperbolic: ε₁ is negative for one polarisation and positive for another, and in both larger in size than ε₂. The loss matters least at 0.52 eV, where ε is −23 + 9.3i across c and 9.0 + 0.47i along c. Its upper end is set by the negative ε₁, and just beyond it ε is −5.6 + 5.7i across c."]}, "run_times": {"this_property": ["r²SCAN single point with independent-particle optics (8 atoms, 384 k-points, 192-point k-mesh for the optics, 116 bands, k·p interpolation between the k-points): 63 s on 4 vCPUs (AMD EPYC)."]}}